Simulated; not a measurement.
{"material": "amorphous SiO₂/largely crystalline HfO₂ with an oxide layer of 75% Po and 25% Ta", "family": "dipole layers between amorphous silica and largely crystalline hafnia", "design": {"dopant": "Po", "codopant": "Ta", "share": 25}, "added_cations_1e14_per_cm2": {"Po": 5.44, "Ta": 1.81}, "method": "Learned potentials made this structure. NEP89 quenched the two films, and PET-MAD relaxed them, and then, with every mass set to 25 u, melted the middle of the stack at 5000 K, held it at 3200 K for 4.5 ps, cooled it to 1400 K in 9 ps and then to 100 K, and relaxed it. r²SCAN at 500 eV (PAW, Γ point, dipole correction) then relaxed it for up to 12 steps, towards 0.12 eV/Å. Atoms tagged 0 stayed where the potentials put them, and those tagged 2 moved as one body. The undoped stacks' and crystalline oxides' values were calculated beforehand in the DFT code, with the same PAW files. A threshold shift is the vacuum step of a blank, which is the same stack with a layer of HfO₂, less this stack's.", "check_against_measurements": "This method missed its check: for six elements, differences between mean shifts were 0.32 V off, where 0.25 was allowed and predicting no change gives 0.44. That supports a large change's direction, and not its size. The other quantities are unchecked. No measured shift was compared for Po.", "limits": "There is no silicon channel, gate metal or fixed charge, and the layer was put at the interface by hand. The potentials have no explicit long-range electrostatics. PET-MAD's energies favour large dipoles more than r²SCAN's do, so it probably exaggerates differences between layers. The slab's free faces can set its gap. The melt's height is fixed by an assumed volume for each oxide, which the added thickness mostly repeats.", "note": "This is one small glass. Its step scatters from glass to glass by 0.6 to 1.2 V, depending on the layer, so only the mean of many is a prediction. A state's shares are as the DFT code divides it among the atoms, and another division would give other shares.", "zero_of_the_shifts": "The blank only adds HfO₂ to HfO₂, which should shift nothing, yet its vacuum step lies 0.26 ± 0.05 V from that of the stack with no layer, for an unknown cause. So the zero of these shifts is unsure by about that much, and those from the blank were mostly more negative than the measured ones.", "threshold_shift_of_all_cells_V": {"mean": -0.857, "standard_error": 0.063, "cells": 126, "mean_from_the_stack_with_no_layer": -0.587}, "r2SCAN": {"vacuum_step_hafnia_less_silica_eV": -0.579, "slab_gap_eV": 2.867, "highest_filled_state_shares": {"Si": 0.0, "O": 0.95, "Hf": 0.04, "Po": 0.0, "Ta": 0.0}, "lowest_empty_state_shares": {"Si": 0.01, "O": 0.46, "Hf": 0.02, "Po": 0.48, "Ta": 0.02}, "threshold_shift_V": -1.396, "largest_force_left_eV_per_angstrom": 0.093, "dopants": {"Po": {"effective_coordination_number": 3.8, "oxygen_bond_angstrom": 2.09, "share_of_its_oxygens_on_Si": 0.4, "share_of_its_oxygens_on_Hf": 0.35}, "Ta": {"effective_coordination_number": 4.31, "oxygen_bond_angstrom": 1.896, "share_of_its_oxygens_on_Si": 0.44, "share_of_its_oxygens_on_Hf": 0.33}}, "Si_O_Si_bridges": 42, "oxygens_on_one_Si": 12, "O_O_bonds": 0}, "structure_from_the_learned_potentials": {"cell_angstrom": [10.5, 10.5, 30.0], "elements": "Si Si O O O Si O Si Si O O Si O O Si O O O O O O Si O O Si Si Si Si O O O Si O O O O Si O Si O O O O O Si O O O Si O O Si O Si O O Si O O O Si O Si O O O O O Si O Si O O O O Hf O Hf O Hf O O Hf O Hf Hf O O Hf O O O Hf O Hf O Hf O O O Hf O Hf O Hf Hf O Hf O O O O O O O O O O O O Hf O O O O Hf Hf O O Hf O O O Hf Hf Hf O Hf O O Hf O O O Po O O O Po O O Ta Po O O O O O O O Ta O Po O O Po O Po O", "tags": "0110110001000111101101101011110110011101111111001001001110100000110001002121111122221222211212122111112211122121112121212212121212222122211122111111111111111111111111111", "positions_angstrom": [[5.265, 9.789, 6.423], [7.543, 5.791, 9.43], [2.267, 7.385, 14.311], [4.364, 3.748, 6.828], [8.584, 5.27, 10.563], [1.58, 6.438, 13.191], [2.082, 4.79, 7.479], [4.171, 7.804, 8.437], [0.012, 1.104, 7.15], [3.67, 9.98, 12.219], [4.382, 6.175, 8.156], [0.307, 8.926, 6.159], [2.952, 1.602, 7.633], [3.829, 9.576, 14.792], [9.567, 7.899, 11.66], [8.898, 2.7, 10.494], [7.902, 3.404, 12.897], [5.263, 8.869, 7.801], [6.451, 1.843, 14.612], [7.784, 0.872, 12.132], [6.665, 4.502, 8.949], [3.043, 9.586, 10.745], [1.798, 2.923, 9.386], [0.81, 10.486, 6.262], [7.201, 3.258, 14.354], [8.231, 9.89, 6.396], [0.627, 10.2, 12.177], [6.599, 7.462, 11.652], [0.281, 7.038, 12.334], [3.113, 1.462, 14.042], [0.596, 0.721, 8.648], [4.726, 4.826, 14.737], [3.776, 7.197, 18.938], [3.448, 6.298, 5.787], [4.139, 8.991, 5.497], [9.404, 8.014, 10.026], [2.975, 10.406, 13.673], [6.308, 2.75, 11.049], [2.056, 1.378, 8.966], [1.486, 9.315, 11.071], [9.444, 5.936, 15.258], [2.73, 6.094, 11.998], [6.622, 6.943, 10.114], [4.232, 4.456, 13.22], [9.724, 4.116, 10.422], [1.403, 10.0, 13.621], [1.498, 8.148, 5.368], [10.365, 4.466, 8.955], [7.778, 2.408, 11.622], [6.758, 9.815, 5.737], [2.825, 8.132, 7.578], [5.651, 3.572, 9.838], [8.307, 6.558, 8.248], [2.994, 7.885, 5.97], [3.811, 8.358, 9.959], [3.018, 0.478, 9.898], [4.23, 5.45, 11.938], [8.932, 0.849, 6.787], [9.707, 9.452, 12.145], [9.318, 9.075, 5.469], [3.603, 5.219, 7.048], [0.397, 2.699, 7.04], [4.455, 2.186, 7.435], [5.073, 0.924, 6.598], [4.536, 4.556, 10.577], [0.267, 4.148, 11.624], [5.297, 2.321, 8.834], [10.45, 8.149, 7.577], [1.056, 3.74, 8.148], [5.431, 6.517, 12.29], [9.045, 8.014, 8.406], [8.076, 9.159, 7.828], [2.114, 5.641, 24.573], [9.896, 8.713, 14.731], [9.11, 5.641, 24.569], [9.075, 8.388, 19.276], [7.175, 9.574, 14.689], [3.851, 5.851, 20.5], [9.947, 3.876, 17.216], [3.873, 0.608, 20.461], [9.103, 2.832, 24.629], [2.109, 0.39, 24.579], [0.361, 1.682, 24.207], [0.365, 0.429, 22.623], [7.314, 5.898, 20.481], [9.116, 9.52, 23.109], [9.115, 0.392, 24.58], [0.36, 3.155, 22.82], [3.862, 6.931, 24.205], [9.054, 7.022, 20.775], [2.128, 7.039, 20.777], [5.611, 8.081, 24.632], [7.388, 0.648, 20.474], [5.607, 0.39, 24.565], [2.131, 8.408, 19.229], [7.37, 0.424, 22.623], [2.113, 4.268, 23.102], [7.354, 4.458, 19.023], [2.202, 4.501, 21.01], [2.141, 1.748, 20.732], [5.613, 3.307, 19.197], [5.692, 1.8, 20.552], [9.107, 4.266, 23.103], [7.348, 5.677, 22.623], [0.378, 5.968, 20.57], [2.098, 3.217, 19.277], [7.681, 1.93, 18.658], [5.605, 4.271, 23.106], [2.114, 2.833, 24.63], [9.11, 4.523, 20.948], [2.112, 8.083, 24.631], [0.291, 9.851, 18.752], [9.062, 1.814, 20.726], [7.337, 7.36, 18.923], [7.366, 8.401, 22.82], [5.696, 2.567, 17.215], [5.607, 5.639, 24.584], [9.067, 9.753, 20.84], [3.85, 0.422, 22.618], [0.5, 4.574, 19.207], [5.612, 9.512, 23.102], [5.604, 2.831, 24.63], [9.103, 8.49, 17.098], [3.863, 8.397, 22.812], [6.236, 9.009, 11.758], [3.857, 1.682, 24.199], [9.268, 3.367, 19.22], [3.859, 3.145, 22.804], [5.62, 4.519, 20.972], [7.361, 6.93, 24.207], [0.365, 8.401, 22.81], [0.366, 5.678, 22.618], [7.354, 3.151, 22.81], [0.346, 0.671, 20.448], [0.365, 6.935, 24.201], [2.113, 9.519, 23.104], [3.866, 5.674, 22.621], [5.474, 8.401, 19.085], [3.918, 4.434, 19.022], [5.577, 7.026, 20.654], [7.357, 1.684, 24.201], [9.117, 8.081, 24.632], [0.319, 7.366, 19.037], [2.185, 8.348, 17.017], [8.294, 7.671, 15.265], [0.355, 2.066, 19.023], [5.662, 9.75, 20.892], [1.15, 5.024, 13.97], [7.168, 0.828, 16.977], [6.324, 4.568, 14.709], [2.008, 9.738, 20.88], [10.078, 4.165, 15.469], [6.244, 0.036, 13.198], [8.123, 7.338, 12.323], [2.078, 2.924, 17.202], [9.184, 0.79, 16.54], [4.482, 6.316, 15.285], [0.67, 1.289, 11.887], [3.815, 9.732, 19.032], [5.038, 8.373, 16.964], [3.595, 7.96, 15.81], [7.174, 9.943, 18.732], [0.112, 9.81, 16.441], [3.825, 1.922, 18.847], [0.372, 2.656, 14.464], [1.528, 3.028, 12.862], [8.421, 3.309, 15.38], [3.706, 2.03, 16.507], [3.883, 3.836, 15.652]]}, "structure_after_r2SCAN": {"cell_angstrom": [10.5, 10.5, 30.0], "elements": "Si Si O O O Si O Si Si O O Si O O Si O O O O O O Si O O Si Si Si Si O O O Si O O O O Si O Si O O O O O Si O O O Si O O Si O Si O O Si O O O Si O Si O O O O O Si O Si O O O O Hf O Hf O Hf O O Hf O Hf Hf O O Hf O O O Hf O Hf O Hf O O O Hf O Hf O Hf Hf O Hf O O O O O O O O O O O O Hf O O O O Hf Hf O O Hf O O O Hf Hf Hf O Hf O O Hf O O O Po O O O Po O O Ta Po O O O O O O O Ta O Po O O Po O Po O", "tags": "0110110001000111101101101011110110011101111111001001001110100000110001002121111122221222211212122111112211122121112121212212121212222122211122111111111111111111111111111", "positions_angstrom": [[5.265, 9.789, 6.423], [7.553, 5.771, 9.413], [2.329, 7.321, 14.154], [4.364, 3.748, 6.828], [8.574, 5.237, 10.557], [1.58, 6.348, 13.104], [2.082, 4.79, 7.479], [4.171, 7.804, 8.437], [0.012, 1.104, 7.15], [3.673, 9.93, 12.149], [4.382, 6.175, 8.156], [0.307, 8.926, 6.159], [2.952, 1.602, 7.633], [3.855, 9.53, 14.704], [9.559, 7.844, 11.641], [8.892, 2.652, 10.357], [8.087, 3.22, 12.835], [5.263, 8.869, 7.801], [6.351, 1.773, 14.332], [7.751, 0.753, 11.899], [6.665, 4.502, 8.949], [3.034, 9.547, 10.691], [1.804, 2.922, 9.388], [0.81, 10.486, 6.262], [7.242, 3.106, 14.228], [8.231, 9.89, 6.396], [0.635, 10.138, 12.109], [6.577, 7.382, 11.613], [0.274, 6.947, 12.258], [3.132, 1.412, 13.921], [0.596, 0.721, 8.648], [4.809, 4.673, 14.615], [3.961, 6.863, 18.685], [3.448, 6.298, 5.787], [4.139, 8.991, 5.497], [9.391, 8.001, 10.017], [2.991, 10.347, 13.59], [6.333, 2.797, 11.061], [2.056, 1.378, 8.966], [1.486, 9.237, 11.013], [9.298, 5.713, 15.046], [2.703, 5.972, 11.899], [6.604, 6.9, 10.074], [4.206, 4.32, 13.131], [9.702, 4.076, 10.387], [1.416, 9.952, 13.556], [1.498, 8.148, 5.368], [10.365, 4.466, 8.955], [7.813, 2.317, 11.513], [6.758, 9.815, 5.737], [2.825, 8.132, 7.578], [5.662, 3.564, 9.823], [8.307, 6.558, 8.248], [2.994, 7.885, 5.97], [3.82, 8.322, 9.951], [3.016, 0.452, 9.874], [4.209, 5.361, 11.881], [8.932, 0.849, 6.787], [9.717, 9.393, 12.133], [9.318, 9.075, 5.469], [3.603, 5.219, 7.048], [0.397, 2.699, 7.04], [4.455, 2.186, 7.435], [5.073, 0.924, 6.598], [4.496, 4.501, 10.508], [0.231, 4.06, 11.595], [5.297, 2.321, 8.834], [10.45, 8.149, 7.577], [1.056, 3.74, 8.148], [5.419, 6.414, 12.243], [9.045, 8.014, 8.406], [8.076, 9.159, 7.828], [2.287, 5.244, 24.336], [9.997, 8.417, 14.603], [9.283, 5.244, 24.332], [9.268, 8.007, 19.07], [7.288, 9.474, 14.466], [4.024, 5.489, 20.263], [10.068, 3.698, 17.016], [4.055, 0.27, 20.241], [9.276, 2.434, 24.392], [2.282, -0.007, 24.342], [0.534, 1.285, 23.97], [0.538, 0.032, 22.386], [7.481, 5.544, 20.258], [9.289, 9.123, 22.872], [9.288, -0.005, 24.343], [0.533, 2.758, 22.583], [4.035, 6.533, 23.968], [9.233, 6.644, 20.548], [2.314, 6.674, 20.549], [5.784, 7.683, 24.395], [7.57, 0.303, 20.284], [5.78, -0.007, 24.328], [2.309, 8.055, 19.034], [7.542, 0.026, 22.386], [2.286, 3.871, 22.864], [7.526, 4.114, 18.804], [2.386, 4.13, 20.763], [2.31, 1.381, 20.492], [5.773, 2.966, 18.992], [5.878, 1.439, 20.334], [9.28, 3.869, 22.866], [7.521, 5.28, 22.386], [0.567, 5.593, 20.347], [2.268, 2.845, 19.039], [7.9, 1.588, 18.48], [5.778, 3.873, 22.868], [2.287, 2.436, 24.392], [9.287, 4.157, 20.72], [2.285, 7.686, 24.394], [0.434, 9.501, 18.507], [9.248, 1.455, 20.547], [7.505, 7.034, 18.7], [7.539, 8.004, 22.583], [5.918, 2.242, 17.022], [5.78, 5.241, 24.346], [9.23, 9.386, 20.592], [4.023, 0.024, 22.38], [0.684, 4.203, 18.987], [5.785, 9.115, 22.865], [5.777, 2.434, 24.392], [9.185, 8.256, 16.93], [4.036, 8.0, 22.575], [6.191, 8.913, 11.672], [4.03, 1.284, 23.962], [9.44, 3.02, 19.03], [4.032, 2.748, 22.567], [5.787, 4.158, 20.733], [7.534, 6.533, 23.97], [0.538, 8.004, 22.573], [0.539, 5.281, 22.381], [7.527, 2.754, 22.573], [0.514, 0.318, 20.237], [0.538, 6.537, 23.964], [2.286, 9.122, 22.866], [4.039, 5.277, 22.384], [5.65, 8.079, 18.903], [4.09, 4.093, 18.769], [5.743, 6.67, 20.43], [7.53, 1.287, 23.964], [9.29, 7.683, 24.395], [0.502, 6.996, 18.803], [2.31, 8.115, 16.843], [8.326, 7.512, 15.126], [0.506, 1.703, 18.79], [5.841, 9.377, 20.656], [1.177, 4.933, 13.893], [7.342, 0.544, 16.828], [6.411, 4.47, 14.49], [2.152, 9.37, 20.649], [10.039, 3.984, 15.283], [6.269, -0.044, 13.06], [8.107, 7.283, 12.298], [2.212, 2.501, 16.969], [9.353, 0.518, 16.337], [4.552, 6.177, 15.101], [0.729, 1.213, 11.768], [3.973, 9.396, 18.826], [5.212, 8.219, 16.716], [3.722, 7.827, 15.648], [7.259, 9.655, 18.483], [0.239, 9.552, 16.286], [4.03, 1.588, 18.62], [0.363, 2.51, 14.277], [1.54, 2.952, 12.739], [8.389, 3.033, 15.341], [3.906, 1.804, 16.26], [4.071, 3.694, 15.628]]}, "run_times": ["melt and quench of 2 cells with the learned potential PET-MAD, 64 runs (169 atoms): 2,143 to 4,948 s each on 4 vCPUs (AMD EPYC, Intel Xeon).", "r²SCAN relaxation, 128 runs (169 atoms): 543 to 2,041 s each on 16 vCPUs (AMD EPYC, Intel Xeon).", "HSE06 single point, 4 runs (169 atoms): 779 to 1,603 s each on 16 vCPUs (AMD EPYC)."]}